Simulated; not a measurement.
{"formula": "Rh2CrGe", "space_group": "Fm-3m", "property": "band gap", "method": {"name": "HSE06, without phonons or spin–orbit coupling", "program": "dft", "known_error": "In our tests HSE06 closed several narrow gaps, of up to 0.3 eV, and an optical one of 0.75 eV. A zero can also be false where the real crystal has a lower symmetry."}, "notes": ["The remaining notes are on the crystal's structure and ground state.", "r²SCAN puts the magnetic metals Cr, Fe and Co too low in energy beside many of their compounds, so one that has been made can seem unstable, most of all where that element is among its competing phases.", "r²SCAN can give a metal moments that are too large, or that the real one lacks, and can choose the wrong order."], "structure": {"cell": {"a": 6.035}, "sites": [["Rh", "8c", 0.25, 0.25, 0.25], ["Cr", "4a", 0, 0, 0], ["Ge", "4b", 0.5, 0.5, 0.5]], "relaxed_in": "r²SCAN", "starting_structure": "a guess, made by putting other elements into another crystal's structure, and relaxing or resizing it with learned potentials"}, "values": {"band_gap_eV": 0.0}, "ground_state": {"method": "r²SCAN", "program": "dft", "energy_above_hull_meV_per_atom": 58, "band_gap_eV": 0.0, "magnetic_order": "ferromagnetic"}, "notes_on_the_results": {"notes": ["Neither spin has a gap at the Fermi level in HSE06.", "The remaining notes are on the crystal's structure and ground state.", "The crystal lies 58 meV per atom above another structure of this formula, one built by analogy with a form of Rh₂CrSn, in space group I4/mmm."]}, "run_times": {"this_property": ["HSE06 single point with band energies (4 atoms, 7×7×7 k-mesh, bands at 10 k-points, spin-polarised): 33 s on 16 vCPUs (Intel Xeon).", "HSE06 single point (4 atoms, 7×7×7 k-mesh, spin-polarised): 12 s on 16 vCPUs (Intel Xeon).", "Together these used 12 vCPU-minutes."]}}